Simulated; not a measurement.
{"formula": "Cd3SiO5", "space_group": "P4/nmm", "property": "point defect", "of": {"defect": "P on Si's site"}, "method": {"name": "HSE06 supercell at one k-point, with the atoms held where r²SCAN left them after a search in PBEsol, and corrected for its size", "program": "VASP 6.6.1, with our DFT code for the band gap and the permittivities, and pydefect 0.10.1 for the correction"}, "notes": ["Charges from +1 to −1 were calculated, in a supercell of 72 atoms whose images lie 10.0 Å apart. There, at one mean-value k-point, away from Γ, VASP relaxed ten defect structures with PBEsol, and then, with r²SCAN, the best at each charge that the defect held. A relaxation stops, often at its first step in the second functional, once it is predicted to gain under 4 meV more in the first or 8 meV in the second, and that gain is counted. One that runs out of steps may have up to 50 meV left. The size correction (after Kumagai and Oba) uses a static permittivity of 9.4 to 19.2 by axis.", "Only the nearest neighbours are listed, so longer bonds may be left out.", "The remaining notes are on the crystal's structure and ground state.", "The gap of an oxide of Zn, Cd, In or tetravalent Sn in r²SCAN is often half the real one."], "caution": "Some of these results are doubtful; see the notes after them.", "values": {"host_band_gap_eV": 2.52, "stable_charges": [1, 0], "transition_levels": [{"charges": "+1/0", "above_valence_band_eV": 2.5, "below_conduction_band_eV": 0.02, "kind": "shallow donor"}]}, "structure": {"origin_choice": 2, "cell": {"a": 6.827, "c": 4.997}, "sites": [["Cd", "2c", 0.25, 0.25, 0.4647], ["Cd", "4d", 0, 0, 0], ["Si", "2b", 0.75, 0.25, 0.5], ["O", "2c", 0.25, 0.25, 0.8938], ["O", "8i", 0.25, 0.5607, 0.3008]], "relaxed_in": "r²SCAN", "starting_structure": "a calculated one from the Materials Project"}, "ground_state": {"method": "r²SCAN", "program": "our DFT code", "energy_above_hull_meV_per_atom": 1, "magnetic_order": "none"}, "notes_on_the_results": {"notes": ["VASP then ran HSE06 on two of the defect's structures and on the perfect cell, with the atoms held. Those are the states that were stable in r²SCAN or might become so, and the hybrid hasn't tested any other charge. The valence-band top is the perfect cell's highest level, moved by r²SCAN's step from its k-point to the true top, and the gap of 2.5 eV is HSE06's by our DFT code.", "As the Fermi level rises through the gap, the defect's charge goes from +1 to 0. (+1/0) is shallow: no deeper state of its electron was found, and a hydrogen-like model with a calculated band mass of 0.28 free-electron masses binds it by roughly 0.017 eV. No negative state was found to be stable in the gap.", "Counting from the valence-band top, the study from r²SCAN's energies, in the same gap, has (+1/0) shallow, about 0.017 eV from the conduction-band bottom by a hydrogen-like model.", "At a charge of +1, it has 4 O at 1.54 Å, where Si had 4 O at 1.63 Å.", "In HSE06 some of the charge is in a band at a charge of 0, so that state is left out.", "At a charge of −1 the extra electrons spread widely from each of the search's usual starting structures that settled in PBEsol, whose conduction band lies too low. So three distorted starting structures were relaxed again at a k-point where that band lies 1.10 eV higher. The lowest structure that kept those electrons localised was relaxed in r²SCAN at the usual k-point, and kept them there too.", "These further numbers aren't settled. A state at a charge of 0 isn't counted, since some of the charge is in a band. If it is counted, then by HSE06's own states, at +1 and 0, (+1/0) lies 0.46 eV inside the conduction band. The energy of so spread an electron depends on the cell. At its one k-point, the perfect crystal's lowest empty level lies 0.76 eV above the conduction-band bottom, and the electron gains up to 0.14 eV by exchange with itself.", "A shallow level's depth isn't the hybrid's own, since the model takes its mass and permittivity from the study in r²SCAN. HSE06 often makes so wide a gap too narrow, by a few tenths of an eV or, in the widest, by over 2 eV, so levels may lie further from one edge or both than is given, and one just inside the true gap may be missed."], "on_the_method": {"known_error": "Twenty donors' levels were 0.13 eV from measured ones on average, but the eight deeper than 0.1 eV were 0.3 off and the worst 1.2."}}, "run_times": {"this_property": ["Our DFT code, r²SCAN single point (18 atoms, 48 k-points): 8 s on 4 vCPUs (Intel Xeon 6975P-C).", "Our DFT code, HSE06 single point with band energies (18 atoms, 54 k-points, bands at 1 k-point): 34 s on 16 vCPUs (AMD EPYC).", "Our DFT code, r²SCAN single point with band energies (18 atoms, 108 k-points, bands at 4 k-points): 18 s on 4 vCPUs (AMD EPYC).", "Our DFT code, r²SCAN DFPT Γ-point phonons, permittivity and Born charges with their ground state (18 atoms, 72 k-points, further k-points of its own for the field's response): 83 s on 16 vCPUs (AMD EPYC).", "pydefect, finite-size charge corrections, 11 runs: 2 to 3 s each on 4 vCPUs, summing to 28 s.", "Its runs, timed or not, include those on the perfect crystal, and the semilocal search for the defect's structures."]}}